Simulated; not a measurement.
{"formula": "BaGa2Si2O8", "space_group": "C2/c", "property": "point defect", "of": {"defect": "F on O's site", "site": ["O", "8f", 0.1353, 0.051, 0.3984]}, "method": {"name": "HSE06 supercell at one k-point, with the atoms held where r²SCAN left them after a search in PBEsol, and corrected for its size", "program": "VASP 6.6.1, with our DFT code for the band gap and the permittivities, and pydefect 0.10.1 for the correction", "known_error": "Twenty donors' levels were 0.13 eV from measured ones on average, but the eight deeper than 0.1 eV were 0.3 off and the worst 1.2."}, "notes": ["Only the nearest neighbours are listed, so longer bonds may be left out.", "The remaining notes are on the crystal's structure and ground state.", "A real form can lie above another if it is made at high pressure or temperature. DFT can also misrank two forms, as r²SCAN puts rutile above anatase, and hcp Co above bcc.", "The gap in r²SCAN is typically 20 to 30% too narrow, by our tests."], "caution": "Some of these results are doubtful; see the notes after them.", "structure": {"cell": {"a": 13.497, "b": 13.243, "c": 8.75, "beta": 100.86}, "sites": [["Ba", "8f", 0.1861, 0.2499, 0.2157], ["Ga", "8f", 0.0762, 0.1239, 0.534], ["Ga", "8f", 0.1301, 0.434, 0.886], ["Si", "8f", 0.0766, 0.3621, 0.5204], ["Si", "8f", 0.1444, 0.0706, 0.9046], ["O", "8f", 0.0447, 0.3676, 0.9917], ["O", "8f", 0.0604, 0.1172, 0.9967], ["O", "8f", 0.1072, 0.2496, 0.4689], ["O", "8f", 0.1159, 0.4308, 0.3894], ["O", "8f", 0.1353, 0.051, 0.3984], ["O", "8f", 0.1376, 0.3838, 0.6951], ["O", "8f", 0.1425, 0.1187, 0.7341], ["O", "8f", 0.2499, 0.1159, 0.0043]], "relaxed_in": "r²SCAN", "starting_structure": "a measured one from the Crystallography Open Database"}, "values": {"host_band_gap_eV": 6.0, "stable_charges": [1, -1], "transition_levels": [{"charges": "+1/-1", "above_valence_band_eV": 4.6, "below_conduction_band_eV": 1.39}]}, "ground_state": {"method": "r²SCAN", "program": "our DFT code", "energy_above_hull_meV_per_atom": 10, "magnetic_order": "none"}, "notes_on_the_results": {"notes": ["Charges from +1 to −1 were calculated, in a supercell of 104 atoms whose images lie 12.0 Å apart. There, at one mean-value k-point, away from Γ, VASP relaxed 14 defect structures with PBEsol, and then, with r²SCAN, the best at each charge that the defect held. A relaxation stops, often at its first step in the second functional, once it is predicted to gain under 4 meV more in the first or 8 meV in the second, and that gain is counted. One that runs out of steps may have up to 50 meV left. The size correction (after Kumagai and Oba) uses a static permittivity of 6.3 to 9.7 by axis. Of three sites it is on the one that is lowest at a charge of +1, by 0.11 and 0.13 eV in PBEsol. Its other charges were started only there, and on another site its levels may differ. Of the eight sites that O has, only three were calculated.", "VASP then ran HSE06 on three of the defect's structures and on the perfect cell, with the atoms held. Those are the states that were stable in r²SCAN or might become so, and the hybrid hasn't tested any other charge. The valence-band top is the perfect cell's highest level, moved by r²SCAN's step from its k-point to the true top, and the gap of 6.0 eV is HSE06's by our DFT code.", "As the Fermi level rises through the gap, the defect's charge goes from +1 to −1. (+1/−1) lies 4.60 eV above the valence-band top and 1.39 eV below the conduction-band bottom. It takes more than one electron at once (negative U), and there the charge 0 lies 0.38 eV higher.", "Counting from the valence-band top, the study from r²SCAN's energies, in the same gap, has (+1/−1) at 4.53 eV.", "At a charge of +1, it has 1 Si at 1.63 Å, where O had 1 Si at 1.61 Å and 1 Ga at 1.83 Å (of which 1 Ga is now 2.38 Å away), and lies 0.6 Å off the site, and one O atom has moved 1.1 Å towards the defect's site. At a charge of −1, it has 1 Si at 1.76 Å, where O had 1 Si at 1.61 Å and 1 Ga at 1.83 Å (of which 1 Ga is now 2.87 Å away), and lies 1.3 Å off the site.", "HSE06 often makes so wide a gap too narrow, by a few tenths of an eV or, in the widest, by over 2 eV, so levels may lie further from one edge or both than is given, and one just inside the true gap may be missed.", "The remaining notes are on the crystal's structure and ground state.", "The crystal lies 10 meV per atom above another structure of this formula, one built by analogy with a form of BaAl₂Si₂O₈, in space group P2_1/c."]}, "run_times": {"this_property": ["Our DFT code, r²SCAN single point (52 atoms, 18 k-points): 15 s on 16 vCPUs (AMD EPYC).", "Our DFT code, HSE06 single point (52 atoms, 8 k-points): 4.4 min on 32 vCPUs (AMD EPYC).", "Our DFT code, r²SCAN single point with band energies (52 atoms, 30 k-points, bands at 4 k-points): 23 s on 16 vCPUs (AMD EPYC).", "Our DFT code, r²SCAN DFPT Γ-point phonons, permittivity and Born charges with their ground state (52 atoms, 18 k-points, further k-points of its own for the field's response): 5.2 min on 16 vCPUs (Intel Xeon).", "pydefect, finite-size charge corrections, 15 runs: 2 to 3 s each on 4 vCPUs, summing to 32 s.", "Its runs, timed or not, include those on the perfect crystal, and the semilocal search for the defect's structures."]}}